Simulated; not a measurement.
{"formula": "CsAg2AlF6", "space_group": "R-3", "property": "refractive index and optical absorption", "method": {"name": "r²SCAN by independent particles, moved to HSE06's gap, without excitons, local fields, phonons or spin–orbit coupling", "program": "dft", "known_error": "In our tests on 54 crystals with direct gaps over 1.2 eV, it missed the refractive index measured below the gap by 3% on average, while Abbe numbers were about a quarter too high, and absorption near the edge was often only half the measured."}, "notes": ["The onsets rest on HSE06's gap, which is too narrow in such halides, and leave out excitons, which lower a real edge and so take back part of that error. In our tests on five, that gap lay from 1.5 eV under the measured edge of absorption to 0.3 above it.", "The remaining notes are on the crystal's structure and ground state.", "r²SCAN puts Cu's and Ag's filled d levels too high, so such a compound's gap is typically 1 to 2 eV too narrow, and can close."], "caution": "Some of these results are doubtful; see the notes after them.", "structure": {"cell": {"a": 6.243, "c": 14.452}, "sites": [["Cs", "3a", 0, 0, 0], ["Ag", "6c", 0, 0, 0.2761], ["Al", "3b", 0, 0, 0.5], ["F", "18f", 0.0472, 0.2562, 0.4267]], "relaxed_in": "r²SCAN", "starting_structure": "a calculated one from the Alexandria database"}, "values": {"refractive_index_at_long_wavelengths": 1.54, "electronic_permittivity": 2.36, "refractive_index_at_589_nm": 1.55, "refractive_index_at_589_nm_by_polarisation": {"across c": 1.55, "along c": 1.54}, "birefringence_at_long_wavelengths": 0.005, "birefringence_at_589_nm": 0.005, "abbe_number": 68, "onset_of_direct_absorption_at_1_per_μm_eV": 5.34, "onset_above_band_gap_eV": 0.71, "onset_of_direct_absorption_at_10_per_μm_eV": 7.36, "direct_absorption_at_589_nm_per_μm": 0, "efficiency_of_an_ideal_solar_cell_0.5_μm_thick_by_direct_absorption_percent": 0.0}, "ground_state": {"method": "r²SCAN", "program": "dft", "energy_above_hull_meV_per_atom": 45, "magnetic_order": "none"}, "notes_on_the_results": {"notes": ["Every transition is moved up by 1.49 eV, which makes the least direct gap 4.63 eV, as in HSE06. That is also its band gap.", "The transition across r²SCAN's least direct gap, at Γ, is forbidden or nearly so: its Kane energy 2|p|²/m is under 0.01 eV. The first transition at that point whose mean Kane energy is 1 eV or more lies 2.69 eV higher.", "Direct absorption that is under 1 per μm, but can still matter in a thick piece, begins at the least direct gap of 4.63 eV.", "Some polarisation reaches 1 per μm at 5.14 eV, and at 5.51 eV all of them do, a spread of 0.37 eV. By axis, it is first reached at 5.14 eV across c and 5.51 eV along c.", "Up to 12 eV, the mean ε₂, smoothed by 0.1 eV, has peaks of 2.1 at 9.7 eV and 1.7 at 11.6 eV.", "Spin–orbit coupling, which is left out, narrows the least direct gap by 0.11 eV, and may move the onsets by as much."]}, "run_times": {"this_property": ["HSE06 single point with band energies (10 atoms, 3×3×3 k-mesh, bands at 4 k-points): 21 s on 16 vCPUs (Intel Xeon).", "r²SCAN single point with independent-particle optics (10 atoms, 98 k-points, 80 bands, k·p interpolation between the k-points): 44 s on 4 vCPUs (Intel Xeon).", "r²SCAN single point with independent-particle optics (10 atoms, 98 k-points, 1 k-point for the optics, 18 empty bands): 13 s on 4 vCPUs (Intel Xeon).", "Together these used 9.4 vCPU-minutes."]}}